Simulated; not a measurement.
{"film": "amorphous In–Ga–Zn oxide (In:Ga:Zn = 4:1:1)", "defect": "one added H", "method": "Plane-wave PAW DFT in VASP 6.6.1, with the potentials In_d, Ga_d_GW, Zn, O and H, at 450 eV, in a periodic amorphous cell of about 72 metal atoms, made self-consistent at the one k-point (¼, ¼, ¼). Each run begins with a rough one in PBEsol, which in a charged cell gives a BRMIX warning, as it starts from neutral atoms. Every run is a single point at a structure that r²SCAN relaxed in our DFT code, in a cell that a learned potential had quenched. A defect's structure is a minimum from a search about one site. It needn't be the lowest there, nor its charge the stable one. The cell has one defect for about 100 O, and a uniform background cancels any charge. Its O are matched to the perfect film's by the least movement, which also names any vacant site, and a distance from the defect is from the nearest of that site and its H. The O K edge is the absorption of X-rays by one O's 1s electron, in the dipole approximation, as the mean of three polarisations. The cell is made self-consistent, without spin, with a whole 1s electron or half of one taken from that O and from the cell, in the meta-GGA r²SCAN or LAK. With that density held, the empty levels are found at four special k-points. A line's energy is its level, plus the cost in total energy of the whole hole in the same functional, plus one constant for each method, which puts crystalline ZnO's highest peak at 537.6 eV, the median of seven published spectra, which span 1.1 eV. Lines are Gaussians, 1 eV wide at half height, and there are no vibrations or excitations of a second electron. Everything is for 528 to 548 eV. The edge is where the cross-section first reaches 0.25 Mb, the mean energy is weighted by it, and a peak is a maximum that stands out by 3% of the highest. An initial-state shift is the depth of r²SCAN's 1s level with no hole, less the mean in the perfect cell. For that, the levels of the half of the atoms that lie furthest from the defect are aligned with the perfect cell's. The O is the hydroxyl's, or at a vacancy the one within 4 Å whose level the vacancy changes most, up or down. It's compared with the O at the same site of the perfect film. A film's spectrum would be the mean over all its O. The initial-state shifts aren't corrected for the charged defect's periodic images or background. In, Ga and Zn count as bonded to O within 2.65, 2.35 and 2.5 Å, and to H within 2.45, 2.2 and 2.25, and H to O within 1.3.", "film's_making": "The film is modelled by 7 cubic, periodic and stoichiometric cells of 174 atoms, with no surface and no hydrogen of their own. A learned potential cooled each from a melt, at 10 K/ps from 1,900 to 700 K, at no pressure. 1 more of this film's cells was dropped for beginning to crystallise. r²SCAN relaxed the cells to zero pressure, though a cube keeps a shear stress of about 1 GPa, and aged them: it put a vacancy (neutral, and +2) or a proton at each O, or a hydride beside each metal atom, relaxed, undid that and relaxed again, and kept any form that was over 0.04 eV lower with no O–O or metal–metal bond. A wider search can still find lower ones. A sputtered or ALD film isn't made so, and its structure may differ.", "known_errors": "At three sites in r²SCAN with a whole hole, a 3×3×3 mesh in place of the four k-points changed the cross-section by 1% on average, and moved the edge and peaks by at most 0.1 eV, though a faint peak can come or go. No larger cell was tried, and no second code has repeated a spectrum.", "lab_check": "Six measured peaks of crystalline β-Ga₂O₃, In₂O₃ and Mg(OH)₂ were compared with our nearest ones. On the scale that we had fixed beforehand, from the highest peaks of ZnO and MgO, r²SCAN's with a whole hole were 1.0 eV off on average, or 30% of the peaks' spacing, which misses our bar of 15%. That matched different peaks of MgO, so after seeing the spectra we set the scale here on ZnO alone. On it the miss is 0.5 eV (15%) with a whole hole in either functional, which is no fresh test. Half a hole does as well on the oxides, but gives no separate first peak in the hydroxide. The heights weren't checked, and we found no measured spectrum of a film like these or of a defect.", "series": "O K edges: added H atoms in amorphous In–Ga–Zn oxide (In:Ga:Zn = 4:1:1)", "cell": {"name": "cell 7, site 164", "atoms_with_no_defect": "In48 Ga12 Zn12 O102", "side_Å": 13.24, "film's_density_g/cm³": 6.37}, "charge": "+1", "hydrogen_is": "a hydroxyl", "atoms_within_4_Å_of_the_defect_or_described_below,_by_their_numbers_in_this_cell,_xyz_in_Å": "H 174: 0.00 0.00 0.00; O 119: 0.83 0.31 0.39; O 128: -2.35 0.47 -0.12; O 75: -1.52 -1.09 1.88; In 2: 0.94 2.50 -0.24; O 164: -1.21 -0.72 -2.30; Zn 60: -1.60 1.22 -1.82; Zn 63: 0.24 -1.88 2.04; In 13: -2.19 -1.67 -0.49; In 36: 2.58 -1.23 -0.22; O 78: 1.88 -0.80 -2.15; In 15: -2.00 0.94 2.02; O 108: -1.22 2.74 1.09; O 160: -0.26 2.47 -2.03; In 27: 1.62 0.67 2.71; O 155: 1.50 -2.75 0.87; Ga 58: 0.38 -0.75 -3.20; O 72: 1.38 2.59 1.83; O 136: 3.27 -0.09 1.57; O 168: -0.42 1.28 3.55; O 115: -1.15 -3.58 -0.57; O 99: 1.16 -1.18 3.55", "about_this_form": ["A wider search in r²SCAN has since found a lower form at this site and charge."], "O": "atom 119", "is": "a hydroxyl's O", "neighbours_(and_how_many_O_each_metal_has)": "In at 2.28 Å (6 O), In at 2.41 Å (6 O), In at 2.48 Å (6 O); H at 0.965 Å", "from_the_defect_Å": 0.97, "in_the_perfect_film": "In at 2.23 Å (6 O), In at 2.23 Å (6 O), In at 2.23 Å (6 O)", "moved_from_there_Å": 0.19, "initial-state_shift_in_r²SCAN_eV": 0.98, "of_which_the_change_from_the_perfect_film_eV": 1.48, "absorption_in_the_perfect_film": {"cross-section_in_Mb_at_every_0.5_eV_from_528_eV": {"r²SCAN, whole hole": "0.00 0.00 0.00 0.01 0.04 0.13 0.29 0.55 0.83 0.97 0.97 0.79 0.62 0.65 0.74 0.81 0.76 0.64 0.52 0.48 0.49 0.54 0.63 0.67 0.59 0.46 0.40 0.37 0.34 0.29 0.25 0.23 0.23 0.24 0.25 0.25 0.28 0.31 0.34 0.36 0.37", "r²SCAN, half a hole": "0.00 0.00 0.01 0.04 0.11 0.21 0.36 0.56 0.78 0.99 1.08 0.95 0.81 0.82 0.89 0.94 0.92 0.79 0.68 0.64 0.63 0.66 0.78 0.85 0.73 0.61 0.54 0.47 0.40 0.34 0.30 0.28 0.29 0.28 0.27 0.29 0.32 0.35 0.36 0.37 0.39", "LAK, whole hole": "0.00 0.00 0.00 0.01 0.05 0.15 0.31 0.56 0.80 0.91 0.92 0.78 0.63 0.68 0.78 0.82 0.74 0.59 0.47 0.44 0.45 0.49 0.59 0.66 0.59 0.47 0.41 0.37 0.33 0.28 0.24 0.22 0.23 0.24 0.25 0.26 0.28 0.31 0.34 0.36 0.36"}, "peaks_in_eV_(and_Mb)": {"r²SCAN, whole hole": "532.7 (0.99), 535.5 (0.81), 539.4 (0.67)", "r²SCAN, half a hole": "532.9 (1.08), 535.7 (0.94), 539.4 (0.85)", "LAK, whole hole": "532.8 (0.93), 535.4 (0.82), 539.5 (0.66)"}, "edge_eV": {"r²SCAN, whole hole": 530.9, "r²SCAN, half a hole": 530.66, "LAK, whole hole": 530.85}, "mean_energy_eV": {"r²SCAN, whole hole": 537.66, "r²SCAN, half a hole": 537.66, "LAK, whole hole": 537.65}}, "absorption_with_the_defect": {"cross-section_in_Mb_at_every_0.5_eV_from_528_eV": {"r²SCAN, whole hole": "0.00 0.00 0.00 0.00 0.00 0.00 0.00 0.03 0.10 0.22 0.37 0.65 1.04 1.24 1.13 1.09 1.20 0.96 0.69 0.63 0.63 0.61 0.57 0.56 0.55 0.51 0.49 0.48 0.48 0.50 0.47 0.40 0.35 0.31 0.29 0.29 0.31 0.34 0.41 0.43 0.39", "r²SCAN, half a hole": "0.00 0.00 0.00 0.00 0.00 0.00 0.01 0.02 0.07 0.15 0.27 0.47 0.72 0.94 0.99 0.95 1.12 1.19 1.03 0.87 0.84 0.78 0.72 0.71 0.71 0.70 0.64 0.62 0.65 0.64 0.56 0.48 0.41 0.36 0.34 0.34 0.34 0.40 0.45 0.44 0.42", "LAK, whole hole": "0.00 0.00 0.00 0.00 0.00 0.00 0.00 0.03 0.12 0.25 0.39 0.62 0.99 1.23 1.17 1.09 1.18 1.01 0.70 0.62 0.62 0.60 0.53 0.50 0.51 0.49 0.47 0.46 0.46 0.49 0.48 0.42 0.36 0.32 0.29 0.28 0.29 0.32 0.38 0.43 0.40"}, "peaks_in_eV_(and_Mb)": {"r²SCAN, whole hole": "534.5 (1.24), 536.0 (1.20), 547.3 (0.44)", "r²SCAN, half a hole": "534.8 (1.00), 536.3 (1.20), 542.2 (0.65)", "LAK, whole hole": "534.6 (1.24), 536.0 (1.18)"}, "edge_eV": {"r²SCAN, whole hole": 532.62, "r²SCAN, half a hole": 532.93, "LAK, whole hole": 532.49}, "mean_energy_eV": {"r²SCAN, whole hole": 538.73, "r²SCAN, half a hole": 539.22, "LAK, whole hole": 538.67}}, "change_from_the_perfect_film_eV": {"edge": {"r²SCAN, whole hole": 1.72, "r²SCAN, half a hole": 2.27, "LAK, whole hole": 1.64}, "mean energy": {"r²SCAN, whole hole": 1.07, "r²SCAN, half a hole": 1.56, "LAK, whole hole": 1.01}}, "run_times": ["r²SCAN ground state, with core levels and field gradients, in VASP, 2 runs (174 to 175 atoms): 529 to 1,777 s each on 16 vCPUs (AMD EPYC, Intel Xeon).", "r²SCAN single point with a core hole, and its absorption at that density, in VASP, 2 runs (174 to 175 atoms): 2,925 to 3,141 s each on 16 vCPUs (AMD EPYC).", "r²SCAN single point with half a core hole, and its absorption at that density, in VASP, 2 runs (174 to 175 atoms): 1,577 to 2,814 s each on 16 vCPUs (AMD EPYC).", "LAK single point with a core hole, and its absorption at that density, in VASP, 2 runs (174 to 175 atoms): 1,809 to 2,796 s each on 16 vCPUs (Intel Xeon).", "LAK ground state, with core levels and field gradients, in VASP, 2 runs (174 to 175 atoms): 842 to 1,015 s each on 16 vCPUs (AMD EPYC, Intel Xeon)."]}